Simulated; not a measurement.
{"formula": "VNiRhGa", "space_group": "I-4m2", "property": "optical response and colour of a metal", "method": {"name": "r²SCAN", "program": "dft", "known_error": "In our tests on 21 metals, its reflectance near 633 nm missed the measured one by 4 percentage points in the median, but by 19 to 28 in copper, TiN and AuAl₂, and in an earlier test by 38 in VN."}, "notes": ["The spectrum is that of independent particles, without local fields or spin–orbit coupling. The free electrons' damping isn't calculated, but taken as 0.1 eV. The transitions between bands are smeared by 0.1 eV, and their lifetimes, which would smooth peaks and dips, are left out.", "A reflectance is a flat surface's at normal incidence, and the colour is that of its mirror reflection in daylight. They and ε are means over polarisations. The film is free-standing and has that mean ε, and the sunlight is AM1.5G. The sphere is far smaller than the wavelength, and a value for a range is a mean over photon energy. The dip is the lowest clear local minimum from 390 to 750 nm, and its place is only rough.", "These are the figures of the magnetic order that is given, and can change much with that order. The plasma energy and colour can be far off if the moments are false.", "The lowest plasmon is taken as the first energy at which ε₁ rises through zero with an ε₂ under 2, or under 5 if that zero is sharp. The strongest peak of energy loss can lie far higher. Over 8 eV ε₁ often grazes zero, so the plasmon can be many eV wide, and another zero could have counted. Its energy hasn't been tested against measurement.", "The remaining notes are on the crystal's structure and ground state.", "r²SCAN can give a metal moments that are too large, or that the real one lacks, and can choose the wrong order."], "structure": {"cell": {"a": 3.81, "c": 7.029}, "sites": [["V", "2a", 0, 0, 0], ["Ni", "2c", 0, 0.5, 0.25], ["Rh", "2d", 0, 0.5, 0.75], ["Ga", "2b", 0, 0, 0.5]], "relaxed_in": "r²SCAN", "starting_structure": "a calculated one from the Alexandria database"}, "values": {"unscreened_plasma_energy_of_free_electrons_eV": 3.11, "least_unscreened_plasma_energy_over_polarisations_eV": 2.57, "polarisation_of_plasmon_and_onset": "across c", "lowest_plasmon_eV": 15.26, "interband_onset_eV": null, "reflectance_percent": {"450 nm": 58, "550 nm": 57, "633 nm": 55, "650 nm": 54}, "permittivity_at_633_nm": {"ε1": 14, "ε2": 29}, "dip_in_reflectance": {"wavelength_nm": 740, "reflectance_percent": 51}, "interband_ε2": {"0.5 eV": 54, "0.75 eV": 51, "1 eV": 37, "1.25 eV": 28, "1.5 eV": 22, "2 eV": 30, "3 eV": 26, "5 eV": 11}, "colour_CIELAB": {"L*": 80, "a*": -1, "b*": -1, "C*": 1}, "sunlight_absorbed_by_an_opaque_piece_percent": 43, "daylight_through_a_10_nm_film_percent": 14, "width_of_hyperbolic_range_eV": 0.0, "absorption_of_a_small_sphere_in_water_um2_per_um3": {"400 to 700 nm": 8.6, "700 to 1350 nm": 4.4}, "mean_interband_ε2_from_800_to_2500_nm": 37}, "ground_state": {"method": "r²SCAN", "program": "dft", "energy_above_hull_meV_per_atom": 4, "magnetic_order": "ferromagnetic"}, "notes_on_the_results": {"notes": ["The free electrons' plasma energy is 3.11 eV (3.3 across c and 2.6 along c). The plasmon is given for light polarised across c, where the crystal conducts best. That polarisation's ε₁ first rises through zero at 0.55 eV, but with an ε₂ of 50 that is too damped to count as a plasmon. The lowest zero that is sharp, or has little loss, is the plasmon at 15.26 eV.", "Up to 8 eV, the mean ε₂ of the transitions between bands has a local peak of 30 at 2.2 eV. For light polarised across c, the ε₂ of the transitions between bands is already over 1 at 0.3 eV, the lowest energy that is looked at, so no onset is given. A clear window, in which it stays under 1 just above the plasmon, is looked for only where the plasmon lies under 5 eV.", "At 633 nm, depending on the polarisation, it reflects 57% across c and 50% along c, a contrast of 7 points.", "The absorption of a small sphere of it in water has no strong, clear peak between 0.5 and 5 eV, but rises to 50 μm² per μm³ by 5 eV. The sphere's plasmon needs ε₁ near −3.5 and a small ε₂.", "From 2.51 eV to 3.01 eV, ε₁ is negative for one polarisation and positive for another, and that is the widest of several such stretches. But to count as hyperbolic it has to be larger in size than ε₂ in both, and no such range is 0.05 eV wide. Within that stretch it comes nearest at 2.91 eV, where ε is −2.3 + 23i across c and 3.4 + 34i along c."]}, "run_times": {"this_property": ["r²SCAN single point with independent-particle optics (4 atoms, 4,800 k-points, 65 bands, k·p interpolation between the k-points, spin-polarised): 4.1 min on 4 vCPUs (AMD EPYC)."]}}